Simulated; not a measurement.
{"pair": "V–Pt", "atomic_numbers": [23, 78], "series": ["Short-range repulsion between V and another atom", "Short-range repulsion between Pt and another atom"], "about": "The energy of two neutral atoms as they're pushed together, over that of the separate atoms in the same method. It sets how an ion scatters and slows in plasma etching, sputtering and implantation. Each value is that of the lowest electronic state found with the nuclei at rest. A real collision can be too fast to stay in that state, and can eject electrons, and in a solid the neighbours change the last few eV.", "method": "All-electron calculations in PySCF, spin-unrestricted, with scalar relativity (spin-free X2C), Gaussian nuclei, density fitting and no spin–orbit coupling. The basis is Dyall's uncontracted all-electron triple-zeta one, to which we added even-tempered diffuse functions, and d and f functions in its gaps. It has no counterpoise correction. Of the functionals, r²SCAN is the main one, and only ωB97M-V has a term for dispersion.", "search": "At each distance r²SCAN searched the spins and the numbers of filled σ, π, δ and φ orbitals, in the like double-zeta basis, with real orbitals and the symmetry C2v. It moved one electron at a time, tried the neighbouring distances' configurations and orbitals, and tried opposite spins on the two atoms. The other methods ranked up to twelve of its configurations within 2 eV of its lowest, in that basis. Its own lowest few and each of theirs were then run in the triple-zeta basis, where each method gives its lowest. They all start from r²SCAN's orbitals, so they can miss a state that it puts higher or lacks, as where Hartree–Fock would part the two spins further, or slide into another of the same symmetry. No solution's stability was tested, so one may be a saddle point, and too high. For each free atom, up to eight within 2 eV were run in every method. A d-block atom was also run from every high-spin filling of its s and d orbitals, and of their hybrids. Under about 100 eV, Hartree–Fock then made a like search of its own for the pair, and gives the lower of its two results. MP2 and CCSD(T) weren't run on that search's states.", "correlated_methods": "CCSD(T) is unrestricted MP2 in the triple-zeta basis, plus the difference between CCSD(T) and MP2 in the double-zeta one, without its highest empty orbitals. For the pair it's the lowest over the configurations that are lowest in r²SCAN, ωB97M-V or MP2. A run with an amplitude over 0.6 has broken down, and isn't counted, for the pair or for an atom. CCSD(T) also needs the same Hartree–Fock determinant in both bases. So under 100 eV it isn't given where a jump in the difference between their MP2 correlation energies suggests otherwise, as at about 0.2% of points. MP2 and CCSD(T) correlate the outer 45 of the 101 electrons, and are given only at distances where a gap still lies between those and the rest. In MP2 tests of four heavy pairs that freeze shallow shells, that raised the repulsion by up to 4% at 20 to 110 eV, and by up to 16% at a few eV.", "formulas": "ZBL, Kr–C and Molière aren't calculations of this pair. They're the general screened Coulomb formulas that simulators of sputtering and implantation use, with the last two on Firsov's screening length, as in SDTrimSP's manual (Mutzke et al., report IPP 2019-02).", "numerical_checks": "A sample of 89 pairs was searched again, about twice as widely. Atoms with open d shells are the hardest to search, and there is one such atom in 39 of those pairs, and two in 14. Of the sample's 1845 distances, the second search was over 0.05 eV lower at 5 (at worst by 0.08 eV, for Mg–La at 2.2 Å, or 4% of its energy of 2.11 eV), and the first at 4 (at worst by 0.12 eV, for Br–Zr at 2 Å, or 7.1% of its energy of -1.67 eV). At 24 test geometries of 12 pairs, a much finer grid, exact integrals on the same density, and dropping fewer nearly dependent functions each moved r²SCAN's repulsion by at most 0.004 eV, and at most 0.7%.", "lab_check": "This sort of pair hasn't been checked against measurements, which we have only for pairs of noble gases. Pairs of noble gases missed our check against 26 curves of 14 pairs, which were fitted to the scattering of fast beams between 1954 and 1974, and mostly come from one review (Leonas, Sov. Phys. Usp. 15, 266 (1973)). At the middles of those curves, from 0.4 to 78 eV, r²SCAN's closest approach is off by a mean 5.4% (the mark was 5%, the signed mean is +3.7% and the worst 13%), CCSD(T)'s by 5.4% and the ZBL formula's by 9.7%. In its changes between pairs, of a mean 0.61 Å, r²SCAN is off by 21% (the mark was a third), with the right sign in 219 of the 222 over 0.1 Å.", "doubts": ["CCSD(T) puts the free V atom's configuration that is lowest in r²SCAN 0.3 eV over another. So the two methods' curves end in unlike atoms, and r²SCAN's last few eV are less sure, as are the formulas' errors against them.", "All the methods lack spin–orbit coupling, which is strong in Pt. In rough tests of six pairs with W, Pt, Pb or Bi (smeared r²SCAN without spin, in the double-zeta basis), it raised the repulsion by 8 to 48% at 2 to 5 eV, and moved it by up to 5% near 35 eV, and by at most 0.6% over 200 eV. So the last few eV are probably too low, and the free atom's spin needn't be the real one's.", "Some of these results are doubtful; see the notes after them."], "free_atoms_in_r²SCAN": {"V": {"spin": 5, "highest_filled_level_eV": -2.8, "spin_in_other_methods": {"ωB97M-V": 3, "Hartree–Fock": 3, "CCSD(T)": 3}}, "Pt": {"spin": 2, "highest_filled_level_eV": -5.54}}, "energies_eV": [{"distance_Å": 0.3, "r²SCAN": 9979.2, "LDA": 9958.3, "PBE0": 9974.5, "ωB97M-V": 9979.0, "Hartree–Fock": 9987.5, "ZBL": 10791.9, "Kr–C": 9965.2, "Molière": 10663.3}, {"distance_Å": 0.35, "r²SCAN": 6659.3, "LDA": 6641.1, "PBE0": 6655.6, "ωB97M-V": 6659.4, "Hartree–Fock": 6668.5, "MP2": 6661.0, "CCSD(T)": 6662.9, "ZBL": 7217.8, "Kr–C": 6633.7, "Molière": 7436.0}, {"distance_Å": 0.4, "r²SCAN": 4542.9, "LDA": 4528.0, "PBE0": 4540.4, "ωB97M-V": 4542.9, "Hartree–Fock": 4551.2, "MP2": 4539.8, "CCSD(T)": 4542.9, "ZBL": 4997.1, "Kr–C": 4561.4, "Molière": 5345.2}, {"distance_Å": 0.45, "r²SCAN": 3184.6, "LDA": 3172.3, "PBE0": 3182.8, "ωB97M-V": 3184.9, "Hartree–Fock": 3191.4, "MP2": 3181.0, "CCSD(T)": 3184.0, "ZBL": 3556.6, "Kr–C": 3219.7, "Molière": 3926.0}, {"distance_Å": 0.5, "r²SCAN": 2297.1, "LDA": 2287.0, "PBE0": 2295.8, "ωB97M-V": 2297.9, "Hartree–Fock": 2303.1, "MP2": 2294.1, "CCSD(T)": 2296.9, "ZBL": 2588.8, "Kr–C": 2322.5, "Molière": 2929.5}, {"distance_Å": 0.6, "r²SCAN": 1263.5, "LDA": 1255.6, "PBE0": 1262.8, "ωB97M-V": 1264.6, "Hartree–Fock": 1269.6, "MP2": 1260.5, "CCSD(T)": 1263.5, "ZBL": 1445.3, "Kr–C": 1273.0, "Molière": 1686.8}, {"distance_Å": 0.7, "r²SCAN": 707.2, "LDA": 701.1, "PBE0": 706.7, "ωB97M-V": 707.9, "Hartree–Fock": 712.4, "MP2": 704.0, "CCSD(T)": 706.6, "ZBL": 850.5, "Kr–C": 735.7, "Molière": 1001.9}, {"distance_Å": 0.8, "r²SCAN": 403.6, "LDA": 399.1, "PBE0": 403.5, "ωB97M-V": 404.4, "Hartree–Fock": 408.4, "MP2": 400.9, "CCSD(T)": 403.3, "ZBL": 520.4, "Kr–C": 441.9, "Molière": 608.1}, {"distance_Å": 0.9, "r²SCAN": 237.4, "LDA": 233.7, "PBE0": 237.4, "ωB97M-V": 238.2, "Hartree–Fock": 242.2, "MP2": 234.8, "CCSD(T)": 237.3, "ZBL": 328.3, "Kr–C": 273.1, "Molière": 375.0}, {"distance_Å": 1.0, "r²SCAN": 142.4, "LDA": 139.2, "PBE0": 142.6, "ωB97M-V": 143.2, "Hartree–Fock": 147.6, "MP2": 140.0, "CCSD(T)": 142.5, "ZBL": 212.5, "Kr–C": 172.3, "Molière": 234.2}, {"distance_Å": 1.1, "r²SCAN": 85.85, "LDA": 82.92, "PBE0": 86.21, "ωB97M-V": 86.73, "Hartree–Fock": 91.44, "MP2": 83.35, "CCSD(T)": 86.03, "ZBL": 140.6, "Kr–C": 110.5, "Molière": 147.8}, {"distance_Å": 1.2, "r²SCAN": 51.24, "LDA": 48.24, "PBE0": 51.55, "ωB97M-V": 52.06, "Hartree–Fock": 57.13, "MP2": 48.78, "CCSD(T)": 51.42, "ZBL": 94.9, "Kr–C": 71.67, "Molière": 94.0}, {"distance_Å": 1.3, "r²SCAN": 29.46, "LDA": 26.7, "PBE0": 29.86, "ωB97M-V": 30.4, "Hartree–Fock": 35.45, "MP2": 26.97, "CCSD(T)": 29.54, "ZBL": 65.21, "Kr–C": 46.94, "Molière": 60.21}, {"distance_Å": 1.4, "r²SCAN": 15.97, "LDA": 13.4, "PBE0": 16.49, "ωB97M-V": 17.02, "Hartree–Fock": 22.13, "MP2": 13.5, "CCSD(T)": 16.05, "ZBL": 45.55, "Kr–C": 30.98, "Molière": 38.8}, {"distance_Å": 1.5, "r²SCAN": 7.679, "LDA": 5.273, "PBE0": 8.293, "ωB97M-V": 8.826, "Hartree–Fock": 13.93, "MP2": 5.332, "CCSD(T)": 7.759, "ZBL": 32.29, "Kr–C": 20.57, "Molière": 25.13}, {"distance_Å": 1.6, "r²SCAN": 2.605, "LDA": 0.349, "PBE0": 3.284, "ωB97M-V": 3.832, "Hartree–Fock": 8.847, "MP2": 0.576, "CCSD(T)": 2.732, "ZBL": 23.21, "Kr–C": 13.73, "Molière": 16.35}, {"distance_Å": 1.8, "r²SCAN": -2.293, "LDA": -4.276, "PBE0": -1.543, "ωB97M-V": -0.983, "Hartree–Fock": 3.508, "MP2": -2.896, "CCSD(T)": -2.087, "ZBL": 12.42, "Kr–C": 6.192, "Molière": 6.999}, {"distance_Å": 2.0, "r²SCAN": -3.845, "LDA": -5.57, "PBE0": -3.124, "ωB97M-V": -2.675, "Hartree–Fock": 0.999, "MP2": -3.812, "ZBL": 6.914, "Kr–C": 2.83, "Molière": 3.034}], "closest_approach": {"about": "The turning point of a head-on collision with that energy in the centre-of-mass frame, by interpolating each method's energies.", "values": [{"energy_eV": 1, "distance_Å": {"r²SCAN": 1.646, "LDA": 1.583, "PBE0": 1.67, "ωB97M-V": 1.692, "Hartree–Fock": 2.0, "MP2": 1.587, "CCSD(T)": 1.65, "ZBL": 2.732, "Kr–C": 2.27, "Molière": 2.269}, "formulas'_errors_in_%_of_r²SCAN's_distance": {"ZBL": 66.0, "Kr–C": 37.9, "Molière": 37.9}, "of_the_methods_but_Hartree–Fock": {"spread_in_%_of_r²SCAN's_distance": 6.6, "against_ZBL": "all stop the atoms closer together"}}, {"energy_eV": 3, "distance_Å": {"r²SCAN": 1.59, "LDA": 1.54, "PBE0": 1.608, "ωB97M-V": 1.623, "Hartree–Fock": 1.829, "MP2": 1.541, "CCSD(T)": 1.593, "ZBL": 2.304, "Kr–C": 1.985, "Molière": 2.003}, "formulas'_errors_in_%_of_r²SCAN's_distance": {"ZBL": 44.9, "Kr–C": 24.9, "Molière": 26.0}, "of_the_methods_but_Hartree–Fock": {"spread_in_%_of_r²SCAN's_distance": 5.3, "against_ZBL": "all stop the atoms closer together"}}, {"energy_eV": 10, "distance_Å": {"r²SCAN": 1.467, "LDA": 1.436, "PBE0": 1.475, "ωB97M-V": 1.482, "Hartree–Fock": 1.573, "MP2": 1.437, "CCSD(T)": 1.468, "ZBL": 1.873, "Kr–C": 1.679, "Molière": 1.716}, "formulas'_errors_in_%_of_r²SCAN's_distance": {"ZBL": 27.7, "Kr–C": 14.5, "Molière": 17.0}, "of_the_methods_but_Hartree–Fock": {"spread_in_%_of_r²SCAN's_distance": 3.2, "against_ZBL": "all stop the atoms closer together"}}, {"energy_eV": 30, "distance_Å": {"r²SCAN": 1.297, "LDA": 1.281, "PBE0": 1.299, "ωB97M-V": 1.302, "Hartree–Fock": 1.335, "MP2": 1.283, "CCSD(T)": 1.297, "ZBL": 1.522, "Kr–C": 1.408, "Molière": 1.459}, "formulas'_errors_in_%_of_r²SCAN's_distance": {"ZBL": 17.4, "Kr–C": 8.6, "Molière": 12.5}, "of_the_methods_but_Hartree–Fock": {"spread_in_%_of_r²SCAN's_distance": 1.6, "against_ZBL": "all stop the atoms closer together"}}, {"energy_eV": 100, "distance_Å": {"r²SCAN": 1.07, "LDA": 1.064, "PBE0": 1.071, "ωB97M-V": 1.072, "Hartree–Fock": 1.081, "MP2": 1.065, "CCSD(T)": 1.07, "ZBL": 1.186, "Kr–C": 1.123, "Molière": 1.186}, "formulas'_errors_in_%_of_r²SCAN's_distance": {"ZBL": 10.9, "Kr–C": 4.9, "Molière": 10.9}, "of_the_methods_but_Hartree–Fock": {"spread_in_%_of_r²SCAN's_distance": 0.7, "against_ZBL": "all stop the atoms closer together"}}, {"energy_eV": 300, "distance_Å": {"r²SCAN": 0.855, "LDA": 0.853, "PBE0": 0.855, "ωB97M-V": 0.856, "Hartree–Fock": 0.858, "MP2": 0.854, "CCSD(T)": 0.855, "ZBL": 0.92, "Kr–C": 0.88, "Molière": 0.947}, "formulas'_errors_in_%_of_r²SCAN's_distance": {"ZBL": 7.6, "Kr–C": 2.9, "Molière": 10.7}, "of_the_methods_but_Hartree–Fock": {"spread_in_%_of_r²SCAN's_distance": 0.4, "against_ZBL": "all stop the atoms closer together"}}, {"energy_eV": 1000, "distance_Å": {"r²SCAN": 0.64, "LDA": 0.639, "PBE0": 0.64, "ωB97M-V": 0.64, "Hartree–Fock": 0.641, "MP2": 0.639, "CCSD(T)": 0.64, "ZBL": 0.669, "Kr–C": 0.643, "Molière": 0.7}, "formulas'_errors_in_%_of_r²SCAN's_distance": {"ZBL": 4.5, "Kr–C": 0.5, "Molière": 9.4}, "of_the_methods_but_Hartree–Fock": {"spread_in_%_of_r²SCAN's_distance": 0.2, "against_ZBL": "all stop the atoms closer together"}}, {"energy_eV": 3000, "distance_Å": {"r²SCAN": 0.4589, "LDA": 0.4583, "PBE0": 0.4588, "ωB97M-V": 0.4589, "Hartree–Fock": 0.4592, "MP2": 0.4587, "CCSD(T)": 0.4588, "ZBL": 0.4764, "Kr–C": 0.4606, "Molière": 0.4959}, "formulas'_errors_in_%_of_r²SCAN's_distance": {"ZBL": 3.8, "Kr–C": 0.4, "Molière": 8.1}, "of_the_methods_but_Hartree–Fock": {"spread_in_%_of_r²SCAN's_distance": 0.1, "against_ZBL": "all stop the atoms closer together"}}]}, "momentum_transfer_cross_section": {"about": "The classical scattering integral of 1 − cos θ over the impact area, at that energy in the centre-of-mass frame, by our own quadrature. A calculated curve counts only where it's positive, so the pair's attraction is left out. The nuclear stopping is the energy that the moving atom loses to one at rest, integrated over the impact area, and so is that area times half its loss in a head-on collision. It's for the elements' mean masses, and leaves out electronic stopping.", "values": [{"energy_eV": 100, "area_Å²": {"r²SCAN": 4.11, "LDA": 4.05, "PBE0": 4.11, "ωB97M-V": 4.12, "MP2": 4.06, "CCSD(T)": 4.11, "ZBL": 5.13, "Kr–C": 4.55, "Molière": 5.01}, "formulas'_errors_in_%_of_r²SCAN's_area": {"ZBL": 24.9, "Kr–C": 10.7, "Molière": 21.9}, "nuclear_stopping": {"V on Pt": {"energy_in_the_laboratory_eV": 126, "eV_Å²": {"r²SCAN": 170.0, "ZBL": 212.0}}, "Pt on V": {"energy_in_the_laboratory_eV": 483, "eV_Å²": {"r²SCAN": 651.0, "ZBL": 814.0}}}}, {"energy_eV": 300, "area_Å²": {"r²SCAN": 2.7, "LDA": 2.68, "PBE0": 2.7, "ωB97M-V": 2.7, "MP2": 2.69, "CCSD(T)": 2.7, "ZBL": 3.16, "Kr–C": 2.88, "Molière": 3.29}, "formulas'_errors_in_%_of_r²SCAN's_area": {"ZBL": 17.0, "Kr–C": 6.6, "Molière": 21.8}, "nuclear_stopping": {"V on Pt": {"energy_in_the_laboratory_eV": 378, "eV_Å²": {"r²SCAN": 335.0, "ZBL": 392.0}}, "Pt on V": {"energy_in_the_laboratory_eV": 1449, "eV_Å²": {"r²SCAN": 1280.0, "ZBL": 1500.0}}}}, {"energy_eV": 1000, "area_Å²": {"r²SCAN": 1.56, "LDA": 1.55, "PBE0": 1.56, "ωB97M-V": 1.56, "MP2": 1.55, "CCSD(T)": 1.56, "ZBL": 1.73, "Kr–C": 1.59, "Molière": 1.88}, "formulas'_errors_in_%_of_r²SCAN's_area": {"ZBL": 10.9, "Kr–C": 2.4, "Molière": 20.9}, "nuclear_stopping": {"V on Pt": {"energy_in_the_laboratory_eV": 1261, "eV_Å²": {"r²SCAN": 645.0, "ZBL": 715.0}}, "Pt on V": {"energy_in_the_laboratory_eV": 4830, "eV_Å²": {"r²SCAN": 2470.0, "ZBL": 2740.0}}}}, {"energy_eV": 3000, "area_Å²": {"r²SCAN": 0.848, "LDA": 0.845, "PBE0": 0.847, "ωB97M-V": 0.848, "MP2": 0.847, "CCSD(T)": 0.848, "ZBL": 0.913, "Kr–C": 0.85, "Molière": 1.0}, "formulas'_errors_in_%_of_r²SCAN's_area": {"ZBL": 7.7, "Kr–C": 0.3, "Molière": 18.4}, "nuclear_stopping": {"V on Pt": {"energy_in_the_laboratory_eV": 3783, "eV_Å²": {"r²SCAN": 1050.0, "ZBL": 1130.0}}, "Pt on V": {"energy_in_the_laboratory_eV": 14489, "eV_Å²": {"r²SCAN": 4030.0, "ZBL": 4340.0}}}}]}, "electronic_states": {"about": "In r²SCAN. The screening is the energy as a share of the bare nuclei's repulsion. The spin is the excess of electrons with one spin over those with the other, or 2S. Where S² is well over S(S + 1), the determinant mixes several spin states, and its spin needn't be the true ground state's. Other methods' spins are given where their lowest configuration's differs. A dipole is positive if the second atom's end is. The next configuration's energy is over the lowest's, and is given only where one that was run lies within 1 eV. It has to differ in its numbers of σ, π, δ or φ electrons, or of doubly filled orbitals.", "values": [{"distance_Å": 0.3, "screening": 0.116, "electrons": "35 σ, 42 π, 20 δ, 4 φ", "spin": 3, "S²": 3.77, "highest_filled_level_eV": -5.53, "dipole_D": -0.01, "starts_tried": 15}, {"distance_Å": 0.35, "screening": 0.0902, "electrons": "35 σ, 42 π, 20 δ, 4 φ", "spin": 3, "S²": 3.76, "highest_filled_level_eV": -5.13, "dipole_D": 0.52, "next_configuration_eV": 0.73, "starts_tried": 15}, {"distance_Å": 0.4, "screening": 0.0703, "electrons": "36 σ, 41 π, 20 δ, 4 φ", "spin": 1, "S²": 0.76, "highest_filled_level_eV": -3.18, "dipole_D": -1.64, "starts_tried": 15}, {"distance_Å": 0.45, "screening": 0.0555, "electrons": "37 σ, 40 π, 20 δ, 4 φ", "spin": 1, "S²": 0.75, "highest_filled_level_eV": -3.27, "dipole_D": 1.52, "next_configuration_eV": 0.28, "starts_tried": 20}, {"distance_Å": 0.5, "screening": 0.0445, "electrons": "36 σ, 42 π, 19 δ, 4 φ", "spin": 3, "S²": 3.76, "highest_filled_level_eV": -3.42, "dipole_D": -1.36, "spin_in_other_methods": {"Hartree–Fock": 5}, "next_configuration_eV": 0.51, "starts_tried": 28}, {"distance_Å": 0.6, "screening": 0.0293, "electrons": "37 σ, 42 π, 18 δ, 4 φ", "spin": 5, "S²": 8.75, "highest_filled_level_eV": -3.75, "dipole_D": -3.6, "starts_tried": 22}, {"distance_Å": 0.7, "screening": 0.0192, "electrons": "38 σ, 42 π, 17 δ, 4 φ", "spin": 3, "S²": 3.77, "highest_filled_level_eV": -4.2, "dipole_D": -2.91, "next_configuration_eV": 0.62, "starts_tried": 24}, {"distance_Å": 0.8, "screening": 0.0125, "electrons": "38 σ, 42 π, 17 δ, 4 φ", "spin": 3, "S²": 3.78, "highest_filled_level_eV": -3.77, "dipole_D": -2.59, "starts_tried": 22}, {"distance_Å": 0.9, "screening": 0.00827, "electrons": "38 σ, 42 π, 17 δ, 4 φ", "spin": 3, "S²": 3.78, "highest_filled_level_eV": -3.83, "dipole_D": -2.71, "starts_tried": 20}, {"distance_Å": 1.0, "screening": 0.00551, "electrons": "38 σ, 42 π, 17 δ, 4 φ", "spin": 3, "S²": 3.78, "highest_filled_level_eV": -4.12, "dipole_D": -2.95, "next_configuration_eV": 0.79, "starts_tried": 24}, {"distance_Å": 1.1, "screening": 0.00366, "electrons": "38 σ, 42 π, 17 δ, 4 φ", "spin": 3, "S²": 3.78, "highest_filled_level_eV": -4.08, "dipole_D": -3.08, "next_configuration_eV": 0.31, "starts_tried": 29}, {"distance_Å": 1.2, "screening": 0.00238, "electrons": "38 σ, 41 π, 18 δ, 4 φ", "spin": 3, "S²": 3.77, "highest_filled_level_eV": -3.47, "dipole_D": -2.28, "next_configuration_eV": 0.09, "starts_tried": 45}, {"distance_Å": 1.3, "screening": 0.00148, "electrons": "39 σ, 40 π, 18 δ, 4 φ", "spin": 3, "S²": 3.76, "highest_filled_level_eV": -3.39, "dipole_D": 0.37, "next_configuration_eV": 0.33, "starts_tried": 48}, {"distance_Å": 1.4, "screening": 0.000866, "electrons": "39 σ, 40 π, 18 δ, 4 φ", "spin": 3, "S²": 3.76, "highest_filled_level_eV": -3.53, "dipole_D": 0.06, "next_configuration_eV": 0.68, "starts_tried": 44}, {"distance_Å": 1.5, "screening": 0.000446, "electrons": "39 σ, 40 π, 18 δ, 4 φ", "spin": 3, "S²": 3.77, "highest_filled_level_eV": -3.66, "dipole_D": -0.23, "starts_tried": 40}, {"distance_Å": 1.6, "screening": 0.000161, "electrons": "39 σ, 40 π, 18 δ, 4 φ", "spin": 3, "S²": 3.77, "highest_filled_level_eV": -3.78, "dipole_D": -0.55, "next_configuration_eV": 0.98, "starts_tried": 45}, {"distance_Å": 1.8, "screening": -0.00016, "electrons": "39 σ, 40 π, 18 δ, 4 φ", "spin": 3, "S²": 3.8, "highest_filled_level_eV": -3.99, "dipole_D": -1.54, "spin_in_other_methods": {"MP2": 1}, "next_configuration_eV": 0.52, "starts_tried": 36}, {"distance_Å": 2.0, "screening": -0.000298, "electrons": "39 σ, 40 π, 18 δ, 4 φ", "spin": 3, "S²": 3.84, "highest_filled_level_eV": -4.14, "dipole_D": -2.95, "next_configuration_eV": 0.24, "starts_tried": 43}]}, "convergence_with_the_basis": [{"distance_Å": 0.45, "r²SCAN_eV": {"double_zeta": 3224.1, "triple_zeta": 3184.6, "quadruple_zeta": 3181.2}, "triple_over_quadruple_in_%": 0.1}, {"distance_Å": 0.9, "r²SCAN_eV": {"double_zeta": 243.2, "triple_zeta": 237.4, "quadruple_zeta": 236.0}, "triple_over_quadruple_in_%": 0.6}, {"distance_Å": 1.3, "r²SCAN_eV": {"double_zeta": 30.13, "triple_zeta": 29.46, "quadruple_zeta": 29.32}, "triple_over_quadruple_in_%": 0.5}, {"distance_Å": 1.6, "r²SCAN_eV": {"double_zeta": 2.686, "triple_zeta": 2.605, "quadruple_zeta": 2.592}, "triple_over_quadruple_in_%": 0.5}], "against_VASP": {"about": "How close VASP's PAW files can come. These are other runs than those above: r²SCAN without spin and with Fermi smearing of 0.3 eV, for the pair and its atoms, so that both codes treat spin and occupations alike. The values are free energies. VASP had its PBE-made files, a cubic box of 11 Å and the stated cutoff. Its error is against PySCF with all electrons, and includes those of its frozen cores, its overlapping spheres, its cutoff and its box, and that of PySCF's basis. The box's reached 3.5% in tests with Cs, at 3 eV. VASP's error is given as a percentage only where the all-electron repulsion is over 3 eV. A null is a run that didn't converge or finish, as VASP's may not where its spheres overlap far.", "values": [{"distance_Å": 1.0, "all_electrons_eV": 140.4, "VASP_eV": {"V and Pt at 400 eV": 39.23, "V_pv and Pt_pv at 400 eV": 158.8, "V_sv_GW and Pt_sv_GW at 900 eV": 173.7}, "error_in_%": {"V and Pt at 400 eV": -72.1, "V_pv and Pt_pv at 400 eV": 13.1, "V_sv_GW and Pt_sv_GW at 900 eV": 23.7}}, {"distance_Å": 1.1, "all_electrons_eV": 83.69, "VASP_eV": {"V and Pt at 400 eV": 22.97, "V_pv and Pt_pv at 400 eV": 96.47, "V_sv_GW and Pt_sv_GW at 900 eV": 102.2}, "error_in_%": {"V and Pt at 400 eV": -72.5, "V_pv and Pt_pv at 400 eV": 15.3, "V_sv_GW and Pt_sv_GW at 900 eV": 22.1}}, {"distance_Å": 1.2, "all_electrons_eV": 48.96, "VASP_eV": {"V and Pt at 400 eV": 13.18, "V_pv and Pt_pv at 400 eV": 57.66, "V_sv_GW and Pt_sv_GW at 900 eV": 58.15}, "error_in_%": {"V and Pt at 400 eV": -73.1, "V_pv and Pt_pv at 400 eV": 17.8, "V_sv_GW and Pt_sv_GW at 900 eV": 18.8}}, {"distance_Å": 1.3, "all_electrons_eV": 27.53, "VASP_eV": {"V and Pt at 400 eV": 7.188, "V_pv and Pt_pv at 400 eV": 33.37, "V_sv_GW and Pt_sv_GW at 900 eV": 31.52}, "error_in_%": {"V and Pt at 400 eV": -73.9, "V_pv and Pt_pv at 400 eV": 21.2, "V_sv_GW and Pt_sv_GW at 900 eV": 14.5}}, {"distance_Å": 1.4, "all_electrons_eV": 14.32, "VASP_eV": {"V and Pt at 400 eV": 3.425, "V_pv and Pt_pv at 400 eV": 18.11, "V_sv_GW and Pt_sv_GW at 900 eV": 15.8}, "error_in_%": {"V and Pt at 400 eV": -76.1, "V_pv and Pt_pv at 400 eV": 26.5, "V_sv_GW and Pt_sv_GW at 900 eV": 10.4}}, {"distance_Å": 1.5, "all_electrons_eV": 6.188, "VASP_eV": {"V and Pt at 400 eV": 0.843, "V_pv and Pt_pv at 400 eV": 8.549, "V_sv_GW and Pt_sv_GW at 900 eV": 6.69}, "error_in_%": {"V and Pt at 400 eV": -86.4, "V_pv and Pt_pv at 400 eV": 38.2, "V_sv_GW and Pt_sv_GW at 900 eV": 8.1}}, {"distance_Å": 1.6, "all_electrons_eV": 1.208, "VASP_eV": {"V and Pt at 400 eV": -1.203, "V_pv and Pt_pv at 400 eV": 2.584, "V_sv_GW and Pt_sv_GW at 900 eV": 1.394}}, {"distance_Å": 1.8, "all_electrons_eV": -3.59, "VASP_eV": {"V and Pt at 400 eV": -4.077, "V_pv and Pt_pv at 400 eV": -3.205, "V_sv_GW and Pt_sv_GW at 900 eV": -3.546}}, {"distance_Å": 2.0, "all_electrons_eV": -5.039, "VASP_eV": {"V and Pt at 400 eV": -5.183, "V_pv and Pt_pv at 400 eV": -4.932, "V_sv_GW and Pt_sv_GW at 900 eV": -5.022}}, {"distance_Å": 2.2, "all_electrons_eV": -5.052, "VASP_eV": {"V and Pt at 400 eV": -5.101, "V_pv and Pt_pv at 400 eV": -5.016, "V_sv_GW and Pt_sv_GW at 900 eV": -5.039}}]}, "notes_on_the_results": {"doubts": ["At 1.8 Å a coupled-cluster amplitude is over 0.25, so one determinant describes the pair poorly, and MP2 and CCSD(T) are less sure there.", "At 1.4, 1.5, 1.6 Å MP2 is over 1.5 eV and over 10% from CCSD(T), so its second order isn't enough there."]}, "run_times": ["a free atom's levels in PySCF, in r²SCAN and then Hartree–Fock, to choose its frozen core, 2 runs (1 atoms): 5 to 10 s each on 16 vCPUs (AMD EPYC).", "all-electron runs of a free atom in PySCF: a search of its configurations in r²SCAN, and then LDA, PBE0, ωB97M-V, Hartree–Fock, MP2 and CCSD(T), 2 runs (1 atoms): 179 to 346 s each on 16 vCPUs (AMD EPYC).", "all-electron runs of the pair at each distance in PySCF: a search of its configurations in r²SCAN, and then LDA, PBE0, ωB97M-V, Hartree–Fock, MP2 and CCSD(T) (2 atoms): 19,743 s on 32 vCPUs (Intel Xeon).", "a search of the pair's configurations, in all-electron Hartree–Fock in PySCF (2 atoms): 3,175 s on 32 vCPUs (Intel Xeon).", "all-electron runs of a free atom in PySCF, from each high-spin filling of its s and d orbitals: r²SCAN, LDA, PBE0, ωB97M-V, Hartree–Fock, MP2 and CCSD(T), 2 runs (1 atoms): 87 to 615 s each on 16 vCPUs (AMD EPYC, Intel Xeon).", "all-electron r²SCAN single points without spin in PySCF, of the pair and its atoms (2 atoms): 321 s on 16 vCPUs (AMD EPYC)."]}